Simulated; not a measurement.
{"formula": "HgP2", "space_group": "P4_32_12", "property": "point defect", "of": {"defect": "interstitial H"}, "method": {"name": "HSE06 supercell at one k-point, with the atoms held where r²SCAN left them after a search in PBEsol, and corrected for its size", "program": "VASP 6.6.1, with our DFT code for the band gap and the permittivities, and pydefect 0.10.1 for the correction"}, "notes": ["Charges from +1 to −1 were calculated, in a supercell of 96 atoms whose images lie 10.6 Å apart. There, at one mean-value k-point, away from Γ, VASP relaxed 14 defect structures with PBEsol, and then, with r²SCAN, the best at each charge that the defect held. A relaxation stops, often at its first step in the second functional, once it is predicted to gain under 4 meV more in the first or 8 meV in the second, and that gain is counted. One that runs out of steps may have up to 50 meV left. The size correction (after Kumagai and Oba) uses a static permittivity of 15.4 to 15.8 by axis.", "VASP then ran HSE06 on three of the defect's structures and on the perfect cell, with the atoms held. Those are the states that were stable in r²SCAN or might become so, and the hybrid hasn't tested any other charge. The valence-band top is the perfect cell's highest level, moved by r²SCAN's step from its k-point to the true top, and the gap of 1.8 eV is HSE06's by our DFT code. These values leave out spin–orbit coupling, which hardly changes the ground state's gap.", "Only its likeliest places were calculated, so a lower one may have been missed. Only the nearest neighbours are listed, so longer bonds may be left out.", "The remaining notes are on the crystal's structure and ground state.", "The gap in r²SCAN is typically 20 to 30% too narrow, by our tests."], "caution": "Some of these results are doubtful; see the notes after them.", "structure": {"cell": {"a": 5.291, "c": 19.747}, "sites": [["Hg", "8b", 0.1294, 0.3486, 0.2047], ["P", "8b", 0.0181, 0.0192, 0.6257], ["P", "8b", 0.1892, 0.708, 0.4343]], "relaxed_in": "r²SCAN", "starting_structure": "a guess, made by putting other elements into another crystal's structure, and relaxing or resizing it with learned potentials"}, "values": {"host_band_gap_eV": 1.82, "stable_charges": [1, -1], "transition_levels": [{"charges": "+1/-1", "above_valence_band_eV": 1.24, "below_conduction_band_eV": 0.58}]}, "ground_state": {"method": "r²SCAN", "program": "our DFT code", "energy_above_hull_meV_per_atom": 0, "magnetic_order": "none"}, "notes_on_the_results": {"notes": ["As the Fermi level rises through the gap, the defect's charge goes from +1 to −1. (+1/−1) lies 1.24 eV above the valence-band top and 0.58 eV below the conduction-band bottom. It takes more than one electron at once (negative U), and there the charge 0 lies 0.40 eV higher.", "Counting from the valence-band top, the study from r²SCAN's energies, in the same gap, has (+1/−1) at 1.18 eV.", "At a charge of +1, it has 1 P at 1.42 Å. At a charge of −1, it has 1 P at 1.44 Å.", "Another form of this crystal is 3 meV per atom lower, so this one may be unstable to a distortion that this supercell can't hold."], "on_the_method": {"known_error": "This sort of defect wasn't checked systematically, but donors' levels deeper than 0.1 eV were 0.3 eV from measured ones on average, and anion vacancies' 0.5 eV."}}, "run_times": {"this_property": ["Our DFT code, r²SCAN single point (24 atoms, 18 k-points): 10 s on 4 vCPUs (AMD EPYC).", "Our DFT code, HSE06 single point with band energies (24 atoms, 36 k-points, bands at 2 k-points): 2.8 min on 32 vCPUs (Intel Xeon).", "Our DFT code, r²SCAN single point with band energies (24 atoms, 36 k-points, bands at 4 k-points): 19 s on 4 vCPUs (AMD EPYC).", "Our DFT code, r²SCAN DFPT Γ-point phonons, permittivity and Born charges with their ground state (24 atoms, 50 k-points, further k-points of its own for the field's response): 3.1 min on 16 vCPUs (AMD EPYC).", "pydefect, finite-size charge corrections, 16 runs: 2 to 3 s each on 4 vCPUs, summing to 37 s.", "Its runs, timed or not, include those on the perfect crystal, and the semilocal search for the defect's structures."]}}